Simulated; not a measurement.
{"formula": "Ba2ScNpS6", "space_group": "P2_1/c", "property": "electric field gradients and quadrupole couplings", "method": {"name": "r²SCAN+rVV10", "program": "dft", "known_error": "In our tests on 74 crystals, none a known magnet or with a U, 83 quadrupole couplings lay typically 10% from the measured ones, but small ones can be far off, and in four salts with nearly degenerate d orbitals Fe's Mössbauer splittings were mostly 1.6 to 3 times too large."}, "notes": ["The gradients are for atoms at rest. Vzz is the tensor's principal value of largest size. A coupling is the size of eQVzz/h, for the isotope's tabulated quadrupole moment Q (Stone, IAEA, INDC(NDS)-0833, 2021). A site's number counts its element's sites in the structure's order.", "Spin–orbit coupling is left out, which can move the gradients at and beside Np. In our tests it moved some heavy elements' by next to nothing, and Bi's in Bi₂Se₃ by over half.", "The gradients are those of the magnetic state, whose order, uneven filling of the orbitals or slight distortion can give a site a gradient or an asymmetry that the structure's symmetry forbids. Where it makes a site's atoms differ, the largest is given. An NQR line leaves out the hyperfine field of that order, which would split it.", "The remaining notes are on the crystal's structure and ground state.", "A partly filled 5f shell has several states in r²SCAN, and a calculation can end in one that is up to 0.1 eV per atom above the lowest, with another gap and another ranking of the magnetic orders.", "The ground state's moments on neptunium are the spins alone, without the orbital moments that spin–orbit coupling brings. The real moments on neptunium, and their order, may be quite different, or they may vanish.", "r²SCAN puts the filled 5f levels of neptunium too high and the empty ones too low, so the real gap may be much wider than r²SCAN's.", "With spin–orbit coupling a gap in r²SCAN+rVV10 is usually too narrow, so it needn't be nearer the real one than the gap without.", "r²SCAN+rVV10 can choose the wrong magnetic order, or give one to a crystal that really has none."], "caution": "Some of these results are doubtful; see the notes after them.", "values": {"sites": {"Ba": {"Vzz_1e21_V_per_m2": -3.79, "asymmetry": 0.91, "isotope": "137Ba", "quadrupole_coupling_size_MHz": 21.6, "highest_NQR_line_MHz": 12.2}, "Sc": {"Vzz_1e21_V_per_m2": -0.4, "asymmetry": 0.05, "Vzz_axis": "towards a neighbouring S", "isotope": "45Sc", "quadrupole_coupling_size_MHz": 2.15, "highest_NQR_line_MHz": 0.46}, "Np": {"Vzz_1e21_V_per_m2": null}, "S1": {"Vzz_1e21_V_per_m2": -1.07, "asymmetry": 0.86, "isotope": "33S", "quadrupole_coupling_size_MHz": 1.79, "highest_NQR_line_MHz": 0.999}, "S2": {"Vzz_1e21_V_per_m2": -1.58, "asymmetry": 0.58, "isotope": "33S", "quadrupole_coupling_size_MHz": 2.66, "highest_NQR_line_MHz": 1.4}, "S3": {"Vzz_1e21_V_per_m2": 1.18, "asymmetry": 0.48, "isotope": "33S", "quadrupole_coupling_size_MHz": 1.98, "highest_NQR_line_MHz": 1.03}}}, "structure": {"cell": {"a": 7.073, "b": 7.186, "c": 12.305, "beta": 124.97}, "sites": [["Ba", "4e", 0.238, 0.0479, 0.7492], ["Sc", "2a", 0, 0, 0], ["Np", "2d", 0.5, 0, 0.5], ["S", "4e", 0.1739, 0.212, 0.4652], ["S", "4e", 0.2534, 0.7092, 0.4645], ["S", "4e", 0.3162, 0.0066, 0.2479]], "relaxed_in": "r²SCAN+rVV10", "starting_structure": "a calculated one from the Alexandria database"}, "ground_state": {"method": "r²SCAN+rVV10", "program": "dft", "energy_above_hull_meV_per_atom": 41, "magnetic_order": "antiferromagnetic"}, "notes_on_the_results": {"notes": ["In 10²¹ V/m², Vzz comes out as +6.96 (asymmetry 0.50) at Np. That isn't given as a value, since the f shell may be partly filled, and this calculation can't be relied on for which of its orbitals are filled.", "Among the atoms of Sc, Vzz lies along 2 different directions.", "Where the asymmetry is near 1, Vzz's sign and axis say little.", "The remaining notes are on the crystal's structure and ground state.", "The ground state's band edges weren't searched for again with spin–orbit coupling, so its gap with that may be too wide."]}, "run_times": {"this_property": ["r²SCAN+rVV10 single point with electric field gradients (40 atoms, 48 k-points, spin-polarised): 2.6 min on 16 vCPUs (AMD EPYC)."]}}